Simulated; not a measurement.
{"formula": "Cd4MnTe5", "space_group": "I-4", "property": "orbital make-up of the electronic states", "method": {"name": "r²SCAN+rVV10, with Löwdin's projections of the states", "program": "our DFT code", "known_error": "In our tests on 61 crystals, our DFT code and VASP agreed within 0.05 eV on a centre and 1 point on a share nine times in ten, but another choice of orbitals often changes a share by 10 to 60% of itself, and typically moves a centre by 0.1 eV, or by 0.3 for an early metal's d and 0.7 for a metal's p."}, "notes": ["Our DFT code projects the states on free atoms' orbitals, made orthogonal by Löwdin's method, and our own script averages over energy, so counts and shares are approximate.", "A shell's centre is the mean energy of the middle 80% of its filled states, over all its element's atoms, and its marks are the means around their 10% and 90% points. Its count includes its share of the bonds, so a formally empty shell has one too.", "In our tests against measurement (in arXiv:1505.05245 and arXiv:2007.11150), r²SCAN put the d states of Zn and Cd 1.6 to 3.2 eV too high.", "Energies are from the valence-band top, and states are counted down to −12 eV, or −17 for Cd 4d, Te 5s and Te 5p. A shell may have gaps between its marks, so its centre is a mean and needn't be a level. Weight in a distant band can pull a mark far out, and the centre too.", "The shares of the highest filled and the lowest empty state are means over any states that are degenerate with them. Those within 0.3 eV can differ, since a flatter band nearby can outweigh that state.", "These states are calculated without spin–orbit coupling, which would split Te 5p.", "The remaining notes are on the crystal's structure and ground state.", "Without a U, the gap in r²SCAN+rVV10 of a compound with moments on an open d shell can be several times too narrow.", "With spin–orbit coupling a gap in r²SCAN+rVV10 is usually too narrow, so it needn't be nearer the real one than the gap without.", "r²SCAN+rVV10 can choose the wrong magnetic order, or give one to a crystal that really has none."], "caution": "Some of these results are doubtful; see the notes after them.", "structure": {"cell": {"a": 10.23, "c": 6.471}, "sites": [["Cd", "8g", 0.1003, 0.2981, 0.5006], ["Mn", "2a", 0, 0, 0], ["Te", "2c", 0, 0.5, 0.25], ["Te", "8g", 0.0969, 0.8051, 0.7582]], "relaxed_in": "r²SCAN+rVV10", "starting_structure": "a calculated one from the Materials Project"}, "values": {"filled_shells": {"Cd 4d": {"electrons_per_atom": 10.0, "centre_eV": -8.3, "lower_mark_eV": -8.5, "upper_mark_eV": -8.0}, "Mn 3d": {"electrons_per_atom": 5.4, "centre_eV": -2.92, "lower_mark_eV": -3.8, "upper_mark_eV": -1.1}, "Te 5s": {"electrons_per_atom": 1.9, "centre_eV": -10.78, "lower_mark_eV": -11.2, "upper_mark_eV": -7.7}, "Te 5p": {"electrons_per_atom": 5.1, "centre_eV": -2.03, "lower_mark_eV": -4.1, "upper_mark_eV": -0.6}}, "shares_within_0.3_eV_of_the_valence_band_top_percent": {"Te 5p": 83, "Mn 3d": 10, "Cd 4d": 3, "the rest": 4}, "shares_within_0.3_eV_of_the_conduction_band_bottom_percent": {"Te 5s": 23, "Te 5p": 9, "Mn 3d": 7, "the rest": 61}, "shares_of_the_highest_filled_state_percent": {"Te 5p": 83, "Mn 3d": 11, "Cd 4d": 3, "the rest": 2}, "shares_of_the_lowest_empty_state_percent": {"Te 5s": 28, "Te 5p": 3, "the rest": 69}}, "ground_state": {"method": "r²SCAN+rVV10", "program": "our DFT code", "energy_above_hull_meV_per_atom": 7, "magnetic_order": "antiferromagnetic"}, "notes_on_the_results": {"notes": ["The rest of the states lies in shells that aren't named, such as most elements' outer s, or in no orbital, as between the atoms. At the conduction-band bottom it is so large that the named shells are a poor description. Most metals' empty p shells aren't projected on, so their neighbours' counts and shares take in part of that weight.", "The remaining notes are on the crystal's structure and ground state.", "The ground state's band edges weren't searched for again with spin–orbit coupling, so its gap with that may be too wide."]}, "run_times": {"this_property": ["Our DFT code, r²SCAN+rVV10 single point with density of states (20 atoms, 36 k-points, 324-point k-mesh for the density of states, spin-polarised): 84 s on 16 vCPUs (AMD EPYC)."]}}